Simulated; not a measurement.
{"material": "amorphous SiO₂/largely crystalline HfO₂ with an oxide layer of 50% Ge and 50% Y", "family": "dipole layers between amorphous silica and largely crystalline hafnia", "design": {"dopant": "Y", "codopant": "Ge", "share": 50}, "added_cations_1e14_per_cm2": {"Ge": 3.63, "Y": 3.63}, "method": "Learned potentials made this structure. NEP89 quenched the two films, and PET-MAD relaxed them, and then, with every mass set to 25 u, melted the middle of the stack at 5000 K, held it at 3200 K for 4.5 ps, cooled it to 1400 K in 9 ps and then to 100 K, and relaxed it. r²SCAN at 500 eV (PAW, Γ point, dipole correction) then relaxed it for up to 12 steps, towards 0.12 eV/Å. Atoms tagged 0 stayed where the potentials put them, and those tagged 2 moved as one body. The undoped stacks' and crystalline oxides' values were calculated beforehand in the DFT code, with the same PAW files. A threshold shift is the vacuum step of a blank, which is the same stack with a layer of HfO₂, less this stack's.", "check_against_measurements": "This method missed its check: for six elements, differences between mean shifts were 0.32 V off, where 0.25 was allowed and predicting no change gives 0.44. That supports a large change's direction, and not its size. The other quantities are unchecked. No measured shift was compared for Ge. Measured with Y alone, in other stacks: −0.14 V for 0.1 nm of its oxide, and −0.22 V for 0.7 nm (Zheng et al., IEEE Transactions on Electron Devices, 2022).", "limits": "There is no silicon channel, gate metal or fixed charge, and the layer was put at the interface by hand. The potentials have no explicit long-range electrostatics. PET-MAD's energies favour large dipoles more than r²SCAN's do, so it probably exaggerates differences between layers. The slab's free faces can set its gap. The melt's height is fixed by an assumed volume for each oxide, which the added thickness mostly repeats.", "note": "This is one small glass. Its step scatters from glass to glass by 0.6 to 1.2 V, depending on the layer, so only the mean of many is a prediction. A state's shares are as the DFT code divides it among the atoms, and another division would give other shares.", "zero_of_the_shifts": "The blank only adds HfO₂ to HfO₂, which should shift nothing, yet its vacuum step lies 0.26 ± 0.05 V from that of the stack with no layer, for an unknown cause. So the zero of these shifts is unsure by about that much, and those from the blank were mostly more negative than the measured ones. This layer's mean shift is negative from the blank and positive from the stack with no layer, so the calculation doesn't show which way it moves a threshold.", "threshold_shift_of_all_cells_V": {"mean": -0.162, "standard_error": 0.073, "cells": 127, "mean_from_the_stack_with_no_layer": 0.098}, "r2SCAN": {"vacuum_step_hafnia_less_silica_eV": -0.483, "slab_gap_eV": 4.034, "highest_filled_state_shares": {"O": 0.95, "Si": 0.0, "Hf": 0.04, "Ge": 0.0, "Y": 0.01}, "lowest_empty_state_shares": {"O": 0.5, "Si": 0.01, "Hf": 0.35, "Ge": 0.12, "Y": 0.02}, "threshold_shift_V": -1.125, "largest_force_left_eV_per_angstrom": 0.065, "dopants": {"Ge": {"effective_coordination_number": 3.91, "oxygen_bond_angstrom": 1.762, "share_of_its_oxygens_on_Si": 0.31, "share_of_its_oxygens_on_Hf": 0.62}, "Y": {"effective_coordination_number": 4.87, "oxygen_bond_angstrom": 2.258, "share_of_its_oxygens_on_Si": 0.22, "share_of_its_oxygens_on_Hf": 0.83}}, "Si_O_Si_bridges": 43, "oxygens_on_one_Si": 10, "O_O_bonds": 0}, "structure_from_the_learned_potentials": {"cell_angstrom": [10.5, 10.5, 29.0], "elements": "O O O Si O Si O Si O O O Si Si O Si O Si O O Si O O O Si Si O O O Si Si O Si O Si O Si O Si O Si O O Si O Si O O O O Si O O O O O O O O O O Si O Si O Si O O O O O Si O Hf Hf O Hf O O O O O O Hf O Hf Hf O Hf O Hf O O O O O Hf Hf Hf O O Hf O Hf O O O O Hf Hf O O O Hf O O O Hf O O Hf O O O Hf O O O O O O Hf O Hf O O O Hf O O Hf O O Hf O O O O O O O Ge O Y Ge O O Y O Y Y O Ge Ge O O O", "tags": "1110100110100011111010010000001110010101011001001011010100111100100011102221121221221211112211121112121211212121221211222122212121112122121212211111111111111111111111", "positions_angstrom": [[2.88, 5.671, 9.986], [4.005, 1.431, 12.512], [4.462, 0.458, 9.901], [3.048, 6.274, 8.506], [5.99, 6.177, 10.026], [3.704, 4.766, 6.04], [3.866, 1.414, 7.551], [4.456, 0.192, 11.528], [8.465, 6.345, 14.114], [5.513, 8.206, 5.426], [4.384, 8.241, 15.759], [8.765, 9.824, 6.358], [5.03, 0.634, 8.368], [2.208, 0.648, 5.602], [2.087, 8.665, 11.587], [9.462, 0.436, 12.068], [5.671, 7.39, 9.035], [6.181, 7.669, 12.484], [8.459, 1.578, 9.905], [8.962, 6.721, 6.55], [2.355, 7.234, 12.302], [8.94, 5.704, 7.829], [10.147, 10.12, 5.514], [2.097, 5.789, 13.064], [7.987, 1.631, 8.345], [7.657, 6.452, 5.579], [0.04, 3.918, 8.986], [5.44, 9.821, 7.476], [5.764, 9.775, 5.869], [8.961, 4.293, 8.626], [3.415, 9.517, 11.955], [6.706, 8.802, 11.463], [1.001, 1.256, 9.398], [3.611, 1.467, 5.95], [2.461, 5.691, 5.437], [5.568, 7.126, 15.765], [8.666, 0.412, 7.548], [9.042, 1.833, 11.376], [1.766, 6.825, 7.684], [0.931, 10.116, 9.189], [6.324, 6.992, 7.623], [7.833, 4.334, 9.86], [3.42, 4.377, 10.834], [6.371, 1.542, 8.418], [6.106, 6.777, 6.018], [8.327, 8.696, 11.576], [8.414, 3.063, 7.696], [5.112, 5.533, 5.614], [7.463, 3.293, 14.926], [1.471, 6.856, 6.075], [6.276, 8.633, 9.886], [9.992, 9.644, 9.795], [4.819, 0.511, 5.274], [3.21, 4.774, 12.391], [8.879, 8.308, 6.954], [5.015, 3.958, 10.612], [3.632, 4.993, 7.661], [3.628, 3.132, 5.628], [1.958, 9.113, 9.992], [10.382, 2.751, 11.28], [9.711, 9.492, 11.385], [4.783, 1.382, 15.223], [1.202, 9.896, 6.02], [1.726, 8.403, 5.541], [6.455, 4.796, 10.666], [1.096, 9.805, 7.625], [4.09, 7.516, 8.704], [7.354, 10.024, 5.542], [8.037, 2.492, 12.472], [2.362, 3.224, 10.351], [0.854, 2.805, 9.952], [10.402, 6.494, 5.808], [4.206, 9.428, 23.292], [9.462, 9.423, 23.304], [5.352, 0.675, 23.726], [7.823, 9.391, 19.263], [1.699, 4.2, 20.134], [0.426, 2.423, 21.908], [9.801, 10.366, 19.242], [5.678, 5.927, 21.907], [5.348, 4.178, 23.721], [4.29, 7.082, 19.571], [4.202, 5.924, 23.292], [8.208, 2.423, 21.721], [5.793, 3.031, 16.114], [1.543, 0.675, 22.19], [6.75, 4.234, 20.102], [2.139, 4.123, 16.193], [0.212, 7.892, 17.064], [8.902, 4.453, 17.429], [0.429, 9.425, 21.909], [8.204, 5.927, 21.721], [2.489, 9.058, 17.998], [0.457, 0.492, 16.921], [1.795, 2.828, 17.841], [1.538, 7.674, 22.186], [5.693, 5.697, 18.991], [3.025, 2.657, 19.549], [7.07, 7.217, 19.873], [2.912, 0.68, 23.665], [0.399, 0.364, 14.984], [0.105, 7.669, 23.719], [2.586, 5.908, 19.484], [5.348, 7.675, 23.723], [6.805, 4.067, 17.627], [7.174, 0.638, 20.078], [8.166, 0.675, 23.683], [0.582, 8.848, 18.718], [4.203, 2.424, 23.294], [1.732, 1.0, 19.88], [2.951, 5.922, 21.703], [10.385, 4.288, 16.035], [1.54, 4.173, 22.187], [2.957, 9.436, 21.704], [2.204, 2.666, 14.703], [5.683, 9.428, 21.913], [6.748, 2.364, 19.145], [8.219, 9.309, 17.306], [2.909, 4.176, 23.66], [9.46, 2.421, 23.304], [0.423, 5.922, 21.904], [8.964, 2.56, 18.417], [8.163, 7.676, 23.678], [6.794, 4.176, 22.203], [0.105, 4.172, 23.722], [9.445, 7.93, 19.713], [2.956, 2.423, 21.703], [10.056, 9.146, 14.813], [2.909, 7.677, 23.655], [8.452, 6.291, 17.01], [8.858, 7.94, 15.965], [1.584, 7.63, 20.05], [9.458, 5.921, 23.303], [4.107, 4.494, 19.248], [8.162, 4.174, 23.677], [8.212, 9.433, 21.722], [0.185, 1.551, 18.537], [0.11, 0.672, 23.724], [2.227, 5.846, 17.487], [6.798, 0.676, 22.207], [9.489, 5.09, 19.252], [5.682, 2.425, 21.914], [6.793, 7.676, 22.204], [5.556, 6.397, 17.184], [7.389, 0.321, 14.676], [6.944, 4.998, 12.21], [5.987, 10.205, 11.889], [2.297, 5.867, 14.712], [9.773, 1.96, 14.408], [6.463, 1.561, 17.273], [8.708, 6.396, 20.005], [4.078, 3.902, 16.36], [3.997, 9.244, 19.522], [8.023, 1.778, 14.139], [0.564, 8.988, 12.121], [0.614, 5.233, 12.833], [2.306, 7.654, 16.19], [5.639, 5.973, 14.589], [9.578, 4.377, 13.92], [6.079, 10.066, 16.3], [2.29, 0.012, 14.454], [6.872, 6.329, 13.374], [3.348, 1.412, 14.195], [4.771, 1.816, 19.301], [6.856, 8.091, 15.458], [5.881, 9.405, 18.513]]}, "structure_after_r2SCAN": {"cell_angstrom": [10.5, 10.5, 29.0], "elements": "O O O Si O Si O Si O O O Si Si O Si O Si O O Si O O O Si Si O O O Si Si O Si O Si O Si O Si O Si O O Si O Si O O O O Si O O O O O O O O O O Si O Si O Si O O O O O Si O Hf Hf O Hf O O O O O O Hf O Hf Hf O Hf O Hf O O O O O Hf Hf Hf O O Hf O Hf O O O O Hf Hf O O O Hf O O O Hf O O Hf O O O Hf O O O O O O Hf O Hf O O O Hf O O Hf O O Hf O O O O O O O Ge O Y Ge O O Y O Y Y O Ge Ge O O O", "tags": "1110100110100011111010010000001110010101011001001011010100111100100011102221121221221211112211121112121211212121221211222122212121112122121212211111111111111111111111", "positions_angstrom": [[2.882, 5.645, 9.962], [3.872, 1.556, 12.355], [4.405, 0.472, 9.855], [3.048, 6.274, 8.506], [5.996, 6.199, 10.002], [3.704, 4.766, 6.04], [3.866, 1.414, 7.551], [4.399, 0.277, 11.482], [8.402, 6.575, 14.002], [5.513, 8.206, 5.426], [4.166, 8.484, 15.276], [8.765, 9.824, 6.358], [5.03, 0.634, 8.368], [2.208, 0.648, 5.602], [2.109, 8.728, 11.508], [9.606, 0.525, 12.066], [5.674, 7.417, 9.024], [6.105, 7.769, 12.318], [8.523, 1.555, 9.868], [8.962, 6.721, 6.55], [2.424, 7.256, 12.061], [8.94, 5.704, 7.829], [10.147, 10.12, 5.514], [2.0, 5.864, 12.813], [7.987, 1.631, 8.345], [7.657, 6.452, 5.579], [0.04, 3.918, 8.986], [5.44, 9.821, 7.476], [5.764, 9.775, 5.869], [8.961, 4.293, 8.626], [3.409, 9.58, 11.948], [6.682, 8.939, 11.384], [0.985, 1.294, 9.354], [3.611, 1.467, 5.95], [2.461, 5.691, 5.437], [5.351, 7.398, 15.427], [8.666, 0.412, 7.548], [9.091, 1.87, 11.326], [1.766, 6.825, 7.684], [0.922, 10.162, 9.17], [6.324, 6.992, 7.623], [7.839, 4.337, 9.844], [3.437, 4.358, 10.803], [6.371, 1.542, 8.418], [6.106, 6.777, 6.018], [8.295, 8.86, 11.575], [8.414, 3.063, 7.696], [5.112, 5.533, 5.614], [7.225, 3.575, 14.574], [1.471, 6.856, 6.075], [6.298, 8.693, 9.807], [10.002, 9.676, 9.8], [4.819, 0.511, 5.274], [3.139, 4.763, 12.339], [8.879, 8.308, 6.954], [5.048, 3.982, 10.639], [3.632, 4.993, 7.661], [3.628, 3.132, 5.628], [1.992, 9.204, 9.942], [10.418, 2.805, 11.26], [9.736, 9.547, 11.397], [4.558, 1.632, 15.019], [1.202, 9.896, 6.02], [1.726, 8.403, 5.541], [6.481, 4.83, 10.646], [1.096, 9.805, 7.625], [4.09, 7.516, 8.704], [7.354, 10.024, 5.542], [7.974, 2.565, 12.252], [2.407, 3.201, 10.278], [0.88, 2.829, 9.926], [10.402, 6.494, 5.808], [4.067, 9.805, 22.864], [9.324, 9.8, 22.876], [5.213, 1.052, 23.298], [7.66, 9.745, 18.915], [1.54, 4.576, 19.711], [0.287, 2.8, 21.479], [9.587, 10.745, 18.926], [5.539, 6.304, 21.479], [5.21, 4.554, 23.293], [4.137, 7.445, 19.222], [4.063, 6.301, 22.863], [8.069, 2.8, 21.293], [5.574, 3.366, 15.78], [1.404, 1.052, 21.761], [6.618, 4.598, 19.687], [1.901, 4.424, 15.887], [0.035, 8.187, 16.732], [8.684, 4.813, 17.09], [0.29, 9.801, 21.481], [8.065, 6.303, 21.292], [2.351, 9.367, 17.533], [0.323, 0.681, 16.706], [1.548, 3.141, 17.486], [1.399, 8.05, 21.757], [5.528, 6.064, 18.654], [2.853, 3.027, 19.141], [6.932, 7.607, 19.486], [2.773, 1.056, 23.236], [0.234, 0.645, 14.75], [-0.034, 8.046, 23.291], [2.429, 6.288, 19.085], [5.209, 8.052, 23.294], [6.591, 4.433, 17.225], [6.992, 1.007, 19.671], [8.028, 1.052, 23.254], [0.43, 9.27, 18.296], [4.064, 2.801, 22.866], [1.564, 1.33, 19.495], [2.812, 6.298, 21.274], [10.144, 4.663, 15.678], [1.401, 4.55, 21.758], [2.818, 9.812, 21.276], [1.901, 2.793, 14.451], [5.544, 9.804, 21.484], [6.586, 2.716, 18.749], [8.042, 9.662, 16.95], [2.77, 4.553, 23.232], [9.321, 2.797, 22.876], [0.284, 6.299, 21.476], [8.763, 2.928, 18.025], [8.024, 8.052, 23.249], [6.655, 4.552, 21.775], [-0.034, 4.548, 23.293], [9.32, 8.294, 19.306], [2.817, 2.799, 21.275], [9.866, 9.45, 14.541], [2.77, 8.054, 23.226], [8.204, 6.704, 16.934], [8.676, 8.23, 15.703], [1.47, 8.051, 19.617], [9.319, 6.298, 22.875], [3.941, 4.859, 18.871], [8.023, 4.551, 23.249], [8.073, 9.809, 21.293], [-0.031, 1.898, 18.227], [-0.029, 1.049, 23.296], [2.026, 6.153, 17.108], [6.659, 1.053, 21.778], [9.354, 5.392, 18.907], [5.544, 2.802, 21.485], [6.654, 8.053, 21.776], [5.263, 6.751, 16.869], [7.191, 0.53, 14.365], [7.061, 5.125, 12.148], [5.95, 10.332, 11.797], [2.084, 6.056, 14.436], [9.56, 2.248, 14.308], [6.349, 1.897, 16.888], [8.569, 6.761, 19.554], [3.822, 4.17, 16.0], [3.795, 9.581, 19.126], [7.833, 2.019, 13.969], [0.582, 8.958, 12.075], [0.516, 5.38, 12.466], [2.096, 7.977, 15.78], [5.525, 6.117, 14.383], [9.432, 4.576, 13.564], [5.883, 10.362, 16.004], [2.111, 0.156, 14.252], [6.819, 6.494, 13.258], [3.127, 1.591, 14.009], [4.595, 2.209, 18.84], [6.667, 8.33, 15.151], [5.701, 9.753, 18.157]]}, "run_times": ["melt and quench of 2 cells with the learned potential PET-MAD, 64 runs (166 atoms): 2,985 to 5,822 s each on 4 vCPUs (AMD EPYC, Intel Xeon).", "r²SCAN relaxation, 128 runs (166 atoms): 103 to 894 s each on 16 vCPUs (AMD EPYC, Intel Xeon).", "HSE06 single point, 4 runs (166 atoms): 470 to 863 s each on 16 vCPUs (AMD EPYC, Intel Xeon)."]}